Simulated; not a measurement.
{"formula": "Sr2DyCu2GaO7", "space_group": "Ima2", "property": "magnetic ground state among collinear orders", "method": {"name": "r²SCAN", "program": "our DFT code", "known_error": "On insulators without a U in our tests, it told rightly whether a magnet has a net moment or is an antiferromagnet in 124 of 135, missed measured ordered moments by 0.4 μB on average, and gave an order to 9 of 22 that really have none. Its competing phases and elements may have used one too. Put on one zero, their energies agreed within 0.13 meV per atom in nine of ten, but about one magnetic run in fifty ended in another state."}, "notes": ["The moments are spins alone, and a site's is that within a sphere whose radius is about 0.4 of its atom's shortest bond.", "Dy is calculated as trivalent, with its 4f electrons held in the core, so their moment and levels are left out. Its PAW file is pslibrary's, regenerated with an added f projector that was set by agreement with VASP."], "caution": "Some of these results are doubtful; see the notes after them.", "structure": {"cell": {"a": 22.895, "b": 5.457, "c": 5.366}, "sites": [["Sr", "8c", 0.1507, 0.0151, 0], ["Dy", "4a", 0, 0, 0.0025], ["Cu", "8c", 0.0709, 0.5007, 0.0029], ["Ga", "4b", 0.25, 0.5699, 0.9598], ["O", "4b", 0.25, 0.6165, 0.6093], ["O", "8c", 0.0618, 0.2462, 0.2494], ["O", "8c", 0.0641, 0.753, 0.7561], ["O", "8c", 0.176, 0.0411, 0.5239]], "relaxed_in": "r²SCAN", "starting_structure": "a calculated one from the Materials Project"}, "values": {"magnetic_order_without_4f_moments": "antiferromagnetic", "kind_of_order_is_decided_in_this_method": true, "net_moment_without_4f_moments_μB_per_formula_unit": 0.0, "site_moments_without_4f_moments_μB": {"Cu": [0.5, -0.5]}, "list_of_orders": [{"order": "spins opposed in all of the Cu–Cu pairs at 3.25 Å, all at 3.82 Å, none at 5.02 Å and all at 8.23 Å", "energy_meV_per_magnetic_atom": -65}, {"order": "the ground state's order (spins opposed in all of the Cu–Cu pairs at 3.25 Å, all at 3.82 Å, none at 5.02 Å and none at 8.23 Å)", "energy_meV_per_magnetic_atom": -65}, {"order": "spins opposed in none of the Cu–Cu pairs at 3.25 Å, all at 3.82 Å, all at 5.02 Å and all at 8.23 Å", "energy_meV_per_magnetic_atom": -57}, {"order": "spins opposed in none of the Cu–Cu pairs at 3.25 Å, all at 3.82 Å, all at 5.02 Å and none at 8.23 Å", "energy_meV_per_magnetic_atom": -57}, {"order": "parallel spins (0.1 μB on Cu)", "energy_meV_per_magnetic_atom": 0}]}, "ground_state": {"method": "r²SCAN", "program": "our DFT code", "energy_above_hull_meV_per_atom": 0}, "notes_on_the_results": {"notes": ["By their coarse meshes of k-points, the list's energies can be several meV off.", "Spins are opposed in all of the Cu–Cu pairs at 3.25 Å and in all at 3.83 Å. The pairs that O bridges at over 140° are Cu–O–Cu at 3.83 Å (168 to 171°), all opposed.", "This is the lowest state found from 13 collinear starts. The list's distances and energies, per Cu, are from rougher runs with fewer k-points, on the structure relaxed from parallel spins. With the two compared states relaxed and with the full k-points, this state lies 68 meV per Cu below the state without moments. The list leaves out further states, from −33 up. In the list, the state at 0 is a metal.", "By our own fit to the orders' energies, the couplings compete. So a non-collinear order, which this search leaves out, may be lower.", "Without a U, the gap in r²SCAN of a compound with moments on an open d shell can be several times too narrow."]}}